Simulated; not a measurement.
{"formula": "K3Cu3As2", "space_group": "R-3m", "property": "relaxed structure and formation energy", "method": {"name": "r²SCAN", "program": "dft", "known_error": "On compounds other than oxides and halides in our tests, it missed measured formation enthalpies by 0.06 eV per atom and volumes by 1.6% on average. Its competing phases and elements may have used one too. Put on one zero, their energies agreed within 0.13 meV per atom in nine of ten, but about one magnetic run in fifty ended in another state."}, "notes": ["A learned potential took the relaxation's first steps, and DFT finished it. No distortion of lower symmetry was looked for, except any that an order of spins or orbitals brings, so the crystal may be unstable against one.", "The hull is built from a list of measured and predicted phases of these elements, in the same method. Most of those were relaxed by a learned potential and then loosely by DFT, which in a few left the potential's cell as it was.", "In our tests the cohesive energies of 22 transition metals missed by 0.4 eV per atom on average, and a compound carries its elements' errors in proportion.", "A label such as K1 counts that element's sites, in the structure's order.", "The formation energy is relative to bcc K, fcc Cu and black As (not its usual form).", "Our list of phases has no other structure of this formula, so none was compared.", "The gap in r²SCAN is typically 20 to 30% too narrow, by our tests."], "values": {"formation_energy_eV_per_atom": -0.393, "energy_above_hull_meV_per_atom": 0, "cohesive_energy_eV_per_atom": 2.89, "band_gap_eV": 1.45, "gap_is_direct": true, "least_direct_gap_eV": 1.45, "density_g_per_cm3": 3.89, "volume_Å3_per_atom": 24.46, "magnetic_order": "none", "dimensions_of_bonding": 3, "is_polar": false, "nearest_neighbours_Å": {"Cu–As": 2.34, "K–As": 3.32, "K–K": 3.67}, "neighbours": {"K1": "6 K at 3.68 Å, 6 As at 3.76 Å and 6 Cu at 3.80 Å [KAs₆ octahedron, angles 80 to 100°]", "K2": "4 As (3 at 3.32 and 1 at 3.35 Å), 6 Cu at 3.41 Å and 4 K (1 at 3.67 and 3 at 3.68 Å)", "Cu": "2 As at 2.34 Å (180° apart), 4 Cu at 2.87 Å and 6 K (4 at 3.41 and 2 at 3.80 Å)", "As": "3 Cu at 2.34 Å and 7 K (3 at 3.32, 1 at 3.35 and 3 at 3.76 Å)"}, "lowest_mixture_of_other_formulas": [{"formula": "K2CuAs", "space_group": "Cmcm", "share_of_atoms": 0.5, "formation_energy_eV_per_atom": -0.454, "structure_is_from": "the Materials Project"}, {"formula": "KAs", "space_group": "P2_12_12_1", "share_of_atoms": 0.25, "formation_energy_eV_per_atom": -0.592, "structure_is_from": "the Materials Project"}, {"formula": "Cu", "share_of_atoms": 0.25}], "energy_above_that_mixture_meV_per_atom": -18}, "structure": {"cell": {"a": 5.749, "c": 20.505}, "sites": [["K", "3a", 0, 0, 0], ["K", "6c", 0, 0, 0.4105], ["Cu", "9d", 0.5, 0, 0.5], ["As", "6c", 0, 0, 0.2469]], "relaxed_in": "r²SCAN", "before_relaxation": {"source": "a calculated one from the Materials Project", "space_group": "R-3m", "cell": {"a": 5.748, "c": 20.45}, "sites": [["K", "3a", 0, 0, 0], ["K", "6c", 0, 0, 0.4109], ["Cu", "9d", 0.5, 0, 0.5], ["As", "6c", 0, 0, 0.2471]]}}, "notes_on_the_results": {"notes": ["The relaxed crystal is itself among the listed phases, one from the Materials Project, and the Materials Project or the COD lists a sample in its space group.", "No moments survive from a start with parallel spins.", "The band gap is direct, at the zone-boundary point k = (0, 0, 1.5). The conduction bands are as low at the zone-boundary point k = (0, 0.5, 1), to within 0.01 eV. Here k is in the reciprocal axes of the conventional cell."]}, "run_times": {"relaxation_and_ground_state": ["r²SCAN single point, 2 runs (8 atoms): 9 s (245 k-points) and 10 s (4×4×4 k-mesh, spin-polarised) on 4 vCPUs (AMD EPYC).", "r²SCAN relaxation (8 atoms, 4×4×4 k-mesh, 4 steps): 10 s on 4 vCPUs (AMD EPYC).", "r²SCAN single point with band energies, 2 runs (8 atoms, 4×4×4 k-mesh): 9 s (bands at 28 k-points) and 12 s (bands at 48 k-points) on 4 vCPUs (AMD EPYC).", "Together these used 3.3 vCPU-minutes."]}}